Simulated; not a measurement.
{"formula": "BaSrTi2O6", "space_group": "P4/mmm", "property": "Seebeck coefficient against doping and temperature", "of": {"carriers": "electrons"}, "method": {"name": "Boltzmann equation at a constant relaxation time, on HSE06's bands with spin–orbit coupling, as our own script fitted them to its levels and r²SCAN's", "program": "The DFT code and BoltzTraP2 26.3.1"}, "notes": ["BoltzTraP2 interpolated the bands from 241 k-points that symmetry leaves distinct, and misses further points near the edges by about 1 meV.", "Each mass is that of one parabolic band with as many electrons and the same conductivity or Seebeck coefficient.", "The values without an axis are for grains of all orientations side by side.", "While one sign of carrier conducts, the coefficient depends on how the relaxation time changes with energy, and not on its length. The second set of values has scattering in proportion to the density of states, which in doped crystals missed measurements by more, nearly always falling short, and sometimes had the wrong sign.", "Doping only moves the Fermi level in the static crystal's bands, which is crude at 10²¹ per cm³. Phonon drag and polarons are left out, and whether the crystal can be so doped or so heated isn't calculated.", "The remaining notes are on the crystal's structure and ground state.", "The gap in r²SCAN is typically 20 to 30% too narrow, by our tests."], "caution": "Some of these results are doubtful; see the notes after them.", "values": {"net_doping_per_cm3": [1e+18, 1e+19, 1e+20, 1e+21], "seebeck_coefficient_microvolt_per_K": {"300 K": [-596, -399, -212, -76], "600 K": [-697, -499, -304, -130], "900 K": [-750, -552, -355, -168]}, "seebeck_coefficient_with_scattering_by_density_of_states_microvolt_per_K": {"300 K": [-520, -325, -152, -43], "600 K": [-631, -433, -242, -94], "900 K": [-695, -497, -302, -133]}, "seebeck_coefficient_by_axis_microvolt_per_K": {"a": {"300 K": [-597, -400, -213, -77], "600 K": [-698, -500, -305, -131], "900 K": [-750, -552, -355, -169]}, "c": {"300 K": [-594, -397, -211, -74], "600 K": [-695, -497, -302, -129], "900 K": [-748, -550, -353, -167]}}, "conductivity_over_relaxation_time_1e18_per_ohm_m_s": {"300 K": [0.041, 0.41, 4.1, 39], "600 K": [0.039, 0.39, 3.9, 38], "900 K": [0.038, 0.38, 3.8, 36]}, "conductivity_over_relaxation_time_by_axis_1e18_per_ohm_m_s": {"a": {"300 K": [0.04, 0.4, 4.0, 39], "600 K": [0.039, 0.39, 3.9, 38], "900 K": [0.038, 0.38, 3.8, 37]}, "c": {"300 K": [0.041, 0.41, 4.1, 38], "600 K": [0.039, 0.39, 3.9, 37], "900 K": [0.038, 0.38, 3.7, 36]}}, "fermi_level_above_the_conduction_band_bottom_eV": {"300 K": [-0.11, -0.04, 0.02, 0.16], "600 K": [-0.28, -0.16, -0.03, 0.14], "900 K": [-0.47, -0.29, -0.11, 0.11]}, "conductivity_mass_in_electron_masses": {"300 K": [0.69, 0.69, 0.7, 0.72], "600 K": [0.71, 0.72, 0.72, 0.75], "900 K": [0.74, 0.74, 0.75, 0.77]}, "seebeck_mass_in_electron_masses": {"300 K": [2.2, 2.2, 2.3, 2.6], "600 K": [2.4, 2.4, 2.4, 2.5], "900 K": [2.4, 2.4, 2.4, 2.4]}, "highest_power_factor_over_relaxation_time_1e10_W_per_m_K2_s": {"300 K": 23, "600 K": 64, "900 K": 100}, "doping_at_that_power_factor_per_cm3": {"300 K": 5e+20, "600 K": 9e+20, "900 K": 1e+21}, "seebeck_coefficient_at_that_power_factor_microvolt_per_K": {"300 K": -106, "600 K": -138, "900 K": -168}, "gap_of_these_bands_eV": 3.26}, "structure": {"cell": {"a": 3.951, "c": 7.899}, "sites": [["Ba", "1a", 0, 0, 0], ["Sr", "1b", 0, 0, 0.5], ["Ti", "2h", 0.5, 0.5, 0.2551], ["O", "1c", 0.5, 0.5, 0], ["O", "1d", 0.5, 0.5, 0.5], ["O", "4i", 0, 0.5, 0.2583]], "relaxed_in": "r²SCAN", "starting_structure": "a calculated one from the Alexandria database"}, "ground_state": {"method": "r²SCAN", "program": "dft", "energy_above_hull_meV_per_atom": 5, "magnetic_order": "none"}, "notes_on_the_results": {"notes": ["The bands are r²SCAN's, corrected by a fit to HSE06's own levels at 42 k-points. Near the edges the fit misses a point that is left out of it by about 2 meV, on average.", "The bands have a gap of 3.26 eV, against a gap of 2.20 eV in r²SCAN with spin–orbit coupling.", "Within 0.3 eV of their bottom, the conduction bands have minima at Γ (one valley, shared by 2 bands), at Γ (one valley, 0.03 eV higher), at Z (one valley, 0.10 eV higher) and at Γ (one valley, 0.17 eV higher). Valleys with a barrier of under 15 meV between them count as one.", "The highest power factor is sought among the dopings of 10¹⁷ to 10²¹ per cm³ that give the coefficient the carriers' own sign, and leave the Fermi level within 0.5 eV of the gap. At 900 K it is still rising at one of those limits."], "on_the_method": {"known_error": "In our only tests with gaps over 1 eV in r²SCAN, on three oxides and TiCoSb, whose gaps reach 2.2 eV, it fell short of all 14 measured coefficients, typically by a third."}}, "run_times": {"this_property": ["r²SCAN+SOC single point with band energies, 3 runs (10 atoms, 64 k-points): from 11 s (bands at 40 k-points) to 19 s (bands at 150 k-points) on 16 vCPUs (AMD EPYC), summing to 45 s.", "r²SCAN+SOC single point with band energies, 2 runs (10 atoms, 64 k-points): 17 s (bands at 7 k-points) and 19 s (bands at 12 k-points) on 4 vCPUs (AMD EPYC).", "Gaussian-process model of a hybrid's correction to the bands, 3 runs: 2 s each on 4 vCPUs (AMD EPYC), summing to 6 s.", "HSE06+SOC single point with band energies, 2 runs (10 atoms, 75 k-points, light settings): 92 s (bands at 18 k-points) and 92 s (bands at 12 k-points) on 16 vCPUs (AMD EPYC).", "BoltzTraP2, band interpolation and Boltzmann transport (10 atoms, 12 bands, 241 irreducible k-points): 7 s on 4 vCPUs (AMD EPYC).", "BoltzTraP2, band interpolation and search for valleys (10 atoms, 12 bands, 241 irreducible k-points): 4 s on 4 vCPUs (AMD EPYC).", "Together these used 65 vCPU-minutes."]}}